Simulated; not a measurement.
{"formula": "CoFeSb4O12", "space_group": "Cmmm", "property": "band gap and magnetic moments under pressure", "method": {"name": "r²SCAN+U (U = 2.3 eV on Co and 2.5 eV on Fe), from cells of slightly less and more volume with the shape and atoms relaxed, at 0 K", "program": "dft", "known_error": "In our tests of r²SCAN on nine mostly stiff crystals without moments, the gap's dE/d ln V was on average 1.0 eV from the measured one and its dE/dP 7 meV per GPa, though a soft crystal's error per GPa can be many times that, and those tests say nothing of a magnet's slopes."}, "notes": ["The slopes leave out spin–orbit coupling, which can change them.", "The remaining notes are on the crystal's structure and ground state.", "In our tests on oxides, the gap in r²SCAN with a U missed measured ones by 0.5 eV on average, and was about as often too wide as too narrow.", "r²SCAN+U can choose the wrong magnetic order, or give one to a crystal that really has none."], "caution": "The crystal's structure or ground state is in some doubt; see the notes after the results.", "structure": {"cell": {"a": 6.613, "b": 6.622, "c": 9.358}, "sites": [["Co", "2a", 0, 0, 0], ["Fe", "2c", 0.5, 0, 0.5], ["Sb", "4k", 0, 0, 0.3315], ["Sb", "4l", 0, 0.5, 0.167], ["O", "4g", 0.3104, 0, 0], ["O", "4j", 0, 0.188, 0.5], ["O", "8n", 0, 0.1992, 0.1731], ["O", "8o", 0.3003, 0, 0.3251]], "relaxed_in": "r²SCAN+U (U = 2.3 eV on Co and 2.5 eV on Fe)", "starting_structure": "a guess, made by putting other elements into another crystal's structure, and relaxing or resizing it with learned potentials"}, "values": {"gap_slope_with_pressure_meV_per_GPa": 28.0, "gap_slope_with_log_volume_eV": -5.43, "least_direct_gap_slope_with_log_volume_eV": null, "log_moment_slope_with_log_volume": 0.05, "hydrostatic_bulk_modulus_GPa": 194}, "ground_state": {"method": "r²SCAN+U", "program": "dft", "energy_above_hull_meV_per_atom": 0, "band_gap_eV": 0.12, "band_gap_with_spin_orbit_eV": 0.13, "magnetic_order": "antiferromagnetic"}, "notes_on_the_results": {"notes": ["With 1% less and more volume (steps of 0.01 in ln V), and the shape and atoms relaxed, in the same magnetic order, the pressure changes by +1.99 and −1.88 GPa, which is a bulk modulus of 194 GPa. Each 1% of volume changes a by 0.40%, b by 0.39% and c by 0.21%.", "The r²SCAN+U gap changes by +56 meV when squeezed and by −53 meV when stretched, so dE/d ln V is −5.43 eV and dE/dP is 28.0 meV per GPa.", "The least direct gap is given no slope, since the cell folds the bands of a smaller one.", "The integral of the spin density's size, which is 0.39 μB per atom, changes by −0.04% when squeezed and by +0.07% when stretched, so d ln m/d ln V is 0.05.", "The remaining notes are on the crystal's structure and ground state.", "The ground state's band edges weren't searched for again with spin–orbit coupling, so its gap with that may be too wide."]}, "run_times": {"this_property": ["r²SCAN+U relaxation in a fixed cell, 7 runs (36 atoms, 90 k-points, spin-polarised): from 60 s (1 step) to 2.0 min (4 steps) on 16 vCPUs (AMD EPYC), summing to 12 min.", "r²SCAN+U single point with band energies, 3 runs (36 atoms, 90 k-points, spin-polarised): from 1.9 min (bands at 87 k-points) to 2.8 min (bands at 176 k-points) on 16 vCPUs (AMD EPYC), summing to 6.8 min.", "Together these used 4.9 vCPU-hours."]}}